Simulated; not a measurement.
{"formula": "La6Zn5Sb", "space_group": "Cmmm", "property": "orbital make-up of the electronic states", "method": {"name": "r²SCAN, with Löwdin's projections of the states", "program": "our DFT code", "known_error": "In our tests on 61 crystals, our DFT code and VASP agreed within 0.05 eV on a centre and 1 point on a share nine times in ten, but another choice of orbitals often changes a share by 10 to 60% of itself, and typically moves a centre by 0.1 eV, or by 0.3 for an early metal's d and 0.7 for a metal's p."}, "notes": ["Our DFT code projects the states on free atoms' orbitals, made orthogonal by Löwdin's method, and our own script averages over energy, so counts and shares are approximate.", "A shell's centre is the mean energy of the middle 80% of its filled states, over all its element's atoms, and its marks are the means around their 10% and 90% points. Its count includes its share of the bonds, so a formally empty shell has one too.", "In our tests against measurement (in arXiv:1505.05245 and arXiv:2007.11150), r²SCAN put the d states of Zn and Cd 1.6 to 3.2 eV too high.", "Energies are from the Fermi level, and states are counted down to −12 eV, or −17 for La 5d, Zn 3d, Sb 5s and Sb 5p. A shell may have gaps between its marks, so its centre is a mean and needn't be a level. Weight in a distant band can pull a mark far out, and the centre too.", "Densities of states are of both spins, and are converged to about 5%, except beside narrow peaks and in dips. Those at the Fermi level are averaged over about 0.1 eV, so beside a steep edge they take in its tail.", "The rest of the states lies in shells that aren't named, such as most elements' outer s, or in no orbital, as between the atoms. Most metals' empty p shells aren't projected on, so their neighbours' counts and shares take in part of that weight.", "The d shell of La is wide enough to take in part of the neighbours' states, so its weight in the filled states and at the Fermi level can be too high.", "The f shell of La is empty in the free atom, so its count is mixed in from other states, and its weight in the filled states and at the Fermi level depends much on the projection.", "These states are calculated without spin–orbit coupling, which would split Sb 5p."], "values": {"filled_shells": {"La 5d": {"electrons_per_atom": 2.6, "centre_eV": -1.59, "lower_mark_eV": -4.5, "upper_mark_eV": -0.2}, "La 4f": {"electrons_per_atom": 0.2, "centre_eV": -1.04, "lower_mark_eV": -3.9, "upper_mark_eV": -0.1}, "Zn 3d": {"electrons_per_atom": 9.9, "centre_eV": -7.11, "lower_mark_eV": -7.2, "upper_mark_eV": -7.0}, "Sb 5s": {"electrons_per_atom": 1.5, "centre_eV": -9.34, "lower_mark_eV": -9.4, "upper_mark_eV": -8.0}, "Sb 5p": {"electrons_per_atom": 3.6, "centre_eV": -2.53, "lower_mark_eV": -3.7, "upper_mark_eV": -1.1}}, "states_at_the_fermi_level_per_eV_per_atom": 0.84, "mean_states_per_eV_per_atom_in_ranges_from_the_fermi_level": {"−1.5 to 0 eV": 0.81, "−0.3 to 0 eV": 1.11, "0 to 0.3 eV": 0.61, "0 to 1.5 eV": 1.01}, "shares_at_the_fermi_level_percent": {"La 5d": 74, "La 4f": 7, "Sb 5p": 2, "Zn 3d": 1, "the rest": 17}, "states_at_the_fermi_level_per_eV_per_atom_of_its_element": {"La 5d": 1.24, "La 4f": 0.11, "Zn 3d": 0.014, "Sb 5s": 0.021, "Sb 5p": 0.18}}, "structure": {"cell": {"a": 5.351, "b": 16.225, "c": 7.567}, "sites": [["La", "4k", 0, 0, 0.2465], ["La", "8n", 0, 0.3314, 0.2387], ["Zn", "2b", 0.5, 0, 0], ["Zn", "4i", 0, 0.1633, 0], ["Zn", "4j", 0, 0.1816, 0.5], ["Sb", "2c", 0.5, 0, 0.5]], "relaxed_in": "r²SCAN", "starting_structure": "a calculated one from the Alexandria database"}, "ground_state": {"method": "r²SCAN", "program": "our DFT code", "energy_above_hull_meV_per_atom": 53, "magnetic_order": "none"}, "notes_on_the_results": {"notes": ["Within 1.5 eV of the Fermi level the density of states, per eV and atom and averaged over about 0.1 eV, is highest (1.81) at +1.10 eV. Within 1.5 eV of the Fermi level it is lowest (0.24) at the lower end of that range."]}, "run_times": {"this_property": ["Our DFT code, r²SCAN single point with density of states (12 atoms, 245 k-points, 1,521-point k-mesh for the density of states): 49 s on 16 vCPUs (AMD EPYC)."]}}